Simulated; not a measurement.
{"conductor": "Cu (fcc)", "space_group": "Fm-3m (225)", "shape": "a free-standing (111) film", "atoms_in_the_bare_cut's_repeat": "Cu4", "nominal_thickness_nm_at_r²SCAN's_lattice": 0.83, "series": ["The (111) films of Cu (fcc)"], "about": "The ballistic conductance counts the channels that are open along the current, with the atoms at rest. It's the most that this perfect periodic structure could pass, with ideal contacts, and isn't a resistivity: a real line conducts far less once it's longer than a mean free path, and roughness can scatter its surface's states most.", "method": "Plane-wave PAW DFT in VASP, in r²SCAN, PBEsol and RPBE, at 450 eV, with the datasets Cu, about 15 Å of vacuum and no dipole correction. The structure is r²SCAN's, and in PBEsol and RPBE it's scaled evenly to that method's own bulk volume, without being relaxed again. The self-consistent run, which gives the work function, has a Gaussian smearing of 0.06 eV, and k-points that span 96 Å or more. In its fixed potential we took the bands and their slopes at 1423 k-points in r²SCAN, on a mesh that is 4 times as fine near the Fermi level. Our own script then continued each level linearly across its cell of that mesh, found the chemical potential at 300 K, and averaged the number of open channels over the electrons' energies. The bulk's values are calculated likewise, along the same direction. The nominal thickness is that of a layer that holds the conductor's atoms at the bulk's mean volume for an atom. The excess energy is at 0 K, over as much of the bulk crystal as its atoms make. 1 fΩ m² is 10⁻¹⁵ Ω m², and one quantum is 77.5 µS.", "structure_found_by": "It's a flat cut through the crystal. It keeps r²SCAN's bulk lattice along its plane, in the shortest repeat. PBEsol relaxed all its atoms, both as cut and from a shaken start with no symmetry. The shaken one ended no lower, to within 4 meV, so r²SCAN then relaxed the other. Longer repeats and other packings weren't searched, so it needn't be the lowest form, and a real film might reconstruct or break up. r²SCAN's relaxation has 0.1 eV of smearing, and k-points that span 40 Å or more. With those it also tried a start with parallel moments and one with mixed signs. No moment of 0.1 μB stayed that lowers the cell by 3 meV, so the final runs start with no spin.", "tests": "Our sums gave free electrons' exact conductance within 1% in one, two and three dimensions, but they can miscount at a node or a small gap, usually upwards, unless the mesh there is very fine. Several metals' bulk conductances are within about 1% of those that a second code, our DFT code, gave by another method, and CoSi's and CuAl2's within 3%. A finer mesh moved most tested bulks' by at most about 1%. In seven films, of Cu, Ru, Mo, NiAl, MoP, CoSi and NbAs, a cutoff of 600 eV, 5 Å more vacuum, denser k-points or a finer mesh for the bands moved r²SCAN's conductance by at most 1.1%, its excess energy by 0.4% and its work function by 0.03 eV (0.7%). ", "lab_check": "The conductance hasn't been checked against measurements. The work functions missed our check, on 24 clean faces of ten elements, in films of 1.5 nm or more, against Derry, Kern and Worth's recommended values (as arXiv:1902.07811 quotes them). On average r²SCAN's were 0.28 eV (5.9%) off, PBEsol's 0.20 eV (4.2%) and RPBE's 0.41 eV (8.7%), mostly too low, where our mark was 5%. Their changes between faces were 38 to 43% off, against a mark of 35%, though about 89% had the right sign.", "results": {"r²SCAN": {"ballistic_conductance_along": {"[10-1]": {"in_quanta_of_2e2_over_h_per_nm_of_width": 13.2, "per_area_of_the_cross_section_per_fOhm_m2": 1.24, "the_bulk's_per_fOhm_m2": 1.17, "over_the_bulk's": 1.05, "quanta_with_the_chemical_potential_shifted_by_eV": {"-0.2": 12.8, "-0.1": 13.0, "+0.1": 13.3, "+0.2": 13.4}, "conductivity_over_the_bulk's_if_all_states_had_one_lifetime": 0.99}, "[1-21]": {"in_quanta_of_2e2_over_h_per_nm_of_width": 12.2, "per_area_of_the_cross_section_per_fOhm_m2": 1.15, "the_bulk's_per_fOhm_m2": 1.13, "over_the_bulk's": 1.02, "quanta_with_the_chemical_potential_shifted_by_eV": {"-0.2": 11.8, "-0.1": 12.1, "+0.1": 12.4, "+0.2": 12.5}, "conductivity_over_the_bulk's_if_all_states_had_one_lifetime": 0.99}}, "density_of_states_at_the_chemical_potential_per_eV_and_atom_of_the_conductor": 0.311, "the_bulk's_density_of_states": 0.282, "work_function_eV": 4.82, "excess_energy_eV_per_atom": 0.266, "excess_energy_per_nominal_surface_J_m2": 1.54}, "PBEsol": {"lengths_scaled_by": 0.9966, "ballistic_conductance_along": {"[10-1]": {"in_quanta_of_2e2_over_h_per_nm_of_width": 13.3, "per_area_of_the_cross_section_per_fOhm_m2": 1.25, "the_bulk's_per_fOhm_m2": 1.18, "over_the_bulk's": 1.05, "quanta_with_the_chemical_potential_shifted_by_eV": {"-0.2": 12.9, "-0.1": 13.1, "+0.1": 13.4, "+0.2": 13.5}, "conductivity_over_the_bulk's_if_all_states_had_one_lifetime": 0.994}, "[1-21]": {"in_quanta_of_2e2_over_h_per_nm_of_width": 12.3, "per_area_of_the_cross_section_per_fOhm_m2": 1.16, "the_bulk's_per_fOhm_m2": 1.14, "over_the_bulk's": 1.02, "quanta_with_the_chemical_potential_shifted_by_eV": {"-0.2": 12.0, "-0.1": 12.2, "+0.1": 12.5, "+0.2": 12.6}, "conductivity_over_the_bulk's_if_all_states_had_one_lifetime": 0.994}}, "density_of_states_at_the_chemical_potential_per_eV_and_atom_of_the_conductor": 0.324, "the_bulk's_density_of_states": 0.295, "work_function_eV": 4.91, "excess_energy_eV_per_atom": 0.276, "excess_energy_per_nominal_surface_J_m2": 1.61}, "RPBE": {"lengths_scaled_by": 1.0272, "ballistic_conductance_along": {"[10-1]": {"in_quanta_of_2e2_over_h_per_nm_of_width": 12.8, "per_area_of_the_cross_section_per_fOhm_m2": 1.17, "the_bulk's_per_fOhm_m2": 1.12, "over_the_bulk's": 1.04, "quanta_with_the_chemical_potential_shifted_by_eV": {"-0.2": 12.4, "-0.1": 12.6, "+0.1": 12.9, "+0.2": 13.1}, "conductivity_over_the_bulk's_if_all_states_had_one_lifetime": 0.991}, "[1-21]": {"in_quanta_of_2e2_over_h_per_nm_of_width": 11.8, "per_area_of_the_cross_section_per_fOhm_m2": 1.08, "the_bulk's_per_fOhm_m2": 1.07, "over_the_bulk's": 1.01, "quanta_with_the_chemical_potential_shifted_by_eV": {"-0.2": 11.4, "-0.1": 11.6, "+0.1": 12.0, "+0.2": 12.2}, "conductivity_over_the_bulk's_if_all_states_had_one_lifetime": 0.991}}, "density_of_states_at_the_chemical_potential_per_eV_and_atom_of_the_conductor": 0.343, "the_bulk's_density_of_states": 0.309, "work_function_eV": 4.55, "excess_energy_eV_per_atom": 0.199, "excess_energy_per_nominal_surface_J_m2": 1.09}}, "agreement_on_the_conductance_per_area": {"[10-1]": {"range_across_methods_as_percent_of_their_mean": 7, "it_is": "above the bulk's in every method"}, "[1-21]": {"range_across_methods_as_percent_of_their_mean": 7, "it_is": "within 3% of the bulk's in at least one method"}}, "inside_the_film": {"about": "In r²SCAN. The shares of the conductance along [10-1] weigh each state by its projections on the atoms' spheres, which favour d orbitals.", "layers": 4, "spacings_of_the_top_layers_in_the_bulk_and_here_A": [[2.064, 2.04], [2.064, 2.049], [2.064, 2.04]], "percent_of_the_conductance_by_layer_from_the_top": [["Cu", 25.8], ["Cu", 24.2], ["Cu", 24.2], ["Cu", 25.8]]}, "structure_in_r²SCAN": {"repeat_A": [[2.5284, 0.0, 0.0], [1.2642, 2.1896, 0.0]], "currents'_directions": {"[10-1]": [1.0, 0.0, 0.0], "[1-21]": [0.0, -1.0, 0.0]}, "atoms_A": [["Cu", 0.0, 0.0, 7.536], ["Cu", 2.528, 1.46, 9.575], ["Cu", 1.264, 0.73, 11.625], ["Cu", 0.0, 0.0, 13.664]]}, "run_times": ["r²SCAN relaxation of a bulk crystal, in VASP (1 atoms): 18 s on 16 vCPUs (AMD EPYC).", "r²SCAN bands of a bulk crystal, in VASP (1 atoms): 175 s on 16 vCPUs (AMD EPYC).", "PBEsol relaxation of a bulk crystal, in VASP, 2 runs (1 atoms): 5 to 10 s each on 16 vCPUs (AMD EPYC).", "PBEsol bands of a bulk crystal, in VASP (1 atoms): 83 s on 16 vCPUs (AMD EPYC).", "RPBE relaxation of a bulk crystal, in VASP, 2 runs (1 atoms): 6 to 14 s each on 16 vCPUs (AMD EPYC).", "RPBE bands of a bulk crystal, in VASP (1 atoms): 78 s on 16 vCPUs (AMD EPYC).", "PBEsol relaxation of a film, in VASP, 2 runs (4 atoms): 85 to 88 s each on 16 vCPUs (AMD EPYC).", "r²SCAN relaxation of a film, in VASP (4 atoms): 82 s on 16 vCPUs (AMD EPYC).", "r²SCAN single point of a film, in VASP, 2 runs (4 atoms): 98 to 150 s each on 16 vCPUs (AMD EPYC, Intel Xeon).", "r²SCAN bands of a film, in VASP (4 atoms): 670 s on 16 vCPUs (AMD EPYC).", "r²SCAN single point of a bulk crystal, in VASP (1 atoms): 161 s on 16 vCPUs (AMD EPYC).", "PBEsol bands of a film, in VASP (4 atoms): 513 s on 16 vCPUs (Intel Xeon).", "PBEsol single point of a bulk crystal, in VASP (1 atoms): 61 s on 16 vCPUs (AMD EPYC).", "RPBE bands of a film, in VASP (4 atoms): 436 s on 16 vCPUs (Intel Xeon).", "RPBE single point of a bulk crystal, in VASP (1 atoms): 91 s on 16 vCPUs (AMD EPYC)."]}